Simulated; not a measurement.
{"formula": "ZrPd5Ge", "space_group": "P4/mmm", "property": "relaxed structure and formation energy", "method": {"name": "r²SCAN", "program": "dft", "known_error": "On alloys and other crystals with few anions or none in our tests, it missed measured formation enthalpies by 0.05 eV per atom and volumes by 1.5% on average. Its competing phases and elements may have used one too. Put on one zero, their energies agreed within 0.13 meV per atom in nine of ten, but about one magnetic run in fifty ended in another state."}, "notes": ["A learned potential took the relaxation's first steps, and DFT finished it. No distortion of lower symmetry was looked for, except any that an order of spins or orbitals brings, so the crystal may be unstable against one.", "The hull is built from a list of measured and predicted phases of these elements, in the same method. Most of those were relaxed by a learned potential and then loosely by DFT, which in a few left the potential's cell as it was.", "In our tests the cohesive energies of 22 transition metals missed by 0.4 eV per atom on average, and a compound carries its elements' errors in proportion.", "The states at the Fermi level are averaged over about 0.1 eV.", "A label such as Pd1 counts that element's sites, in the structure's order.", "Our list of phases has no other structure of this formula, so none was compared."], "values": {"formation_energy_eV_per_atom": -0.714, "energy_above_hull_meV_per_atom": 0, "cohesive_energy_eV_per_atom": 5.01, "band_gap_eV": 0.0, "states_at_fermi_level_per_eV_per_atom": 0.25, "unenhanced_sommerfeld_coefficient_mJ_per_K2_per_mol_of_atoms": 0.59, "density_g_per_cm3": 10.23, "volume_Å3_per_atom": 16.13, "magnetic_order": "none", "dimensions_of_bonding": 3, "is_polar": false, "nearest_neighbours_Å": {"Pd–Ge": 2.52, "Pd–Pd": 2.82, "Zr–Pd": 2.82}, "neighbours": {"Zr": "12 Pd (8 at 2.82 and 4 at 2.84 Å) [cuboctahedron]", "Pd1": "8 Pd at 2.82 Å and 4 Zr at 2.84 Å [cuboctahedron]", "Pd2": "2 Ge at 2.52 Å (106° apart), 2 Zr at 2.82 Å and 7 Pd (2 at 2.82, 4 at 2.84 and 1 at 3.02 Å)", "Ge": "8 Pd at 2.52 Å [cube]"}, "lowest_mixture_of_other_formulas": [{"formula": "ZrPd3", "space_group": "P6_3/mmc", "share_of_atoms": 0.571, "formation_energy_eV_per_atom": -0.847, "structure_is_from": "the Materials Project"}, {"formula": "Pd2Ge", "space_group": "P-62m", "share_of_atoms": 0.429, "formation_energy_eV_per_atom": -0.522, "structure_is_from": "the Materials Project"}], "energy_above_that_mixture_meV_per_atom": -7}, "structure": {"cell": {"a": 4.023, "c": 6.977}, "sites": [["Zr", "1a", 0, 0, 0], ["Pd", "1c", 0.5, 0.5, 0], ["Pd", "4i", 0, 0.5, 0.2834], ["Ge", "1d", 0.5, 0.5, 0.5]], "relaxed_in": "r²SCAN", "before_relaxation": {"source": "a calculated one from the Alexandria database", "space_group": "P4/mmm", "cell": {"a": 4.061, "c": 7.031}, "sites": [["Zr", "1a", 0, 0, 0], ["Pd", "1c", 0.5, 0.5, 0], ["Pd", "4i", 0, 0.5, 0.2836], ["Ge", "1d", 0.5, 0.5, 0.5]]}}, "notes_on_the_results": {"notes": ["The formation energy is relative to ω-Zr (lower in r²SCAN than its usual form), fcc Pd (ferromagnetic in r²SCAN, unlike the real metal; the moments lower it by about 10 meV per atom) and diamond Ge.", "The relaxed crystal is itself among the listed phases, one from Alexandria.", "No lower state came from starting with parallel spins.", "Its electrons could fill whole bands, but these overlap the next by at least 1.40 eV."]}, "run_times": {"relaxation_and_ground_state": ["The learned potential PET-MAD, first guess at the structure, which DFT may not use (7 atoms): 19 s on 4 vCPUs (AMD EPYC).", "r²SCAN single point, 5 runs (7 atoms): from 9 s (72 k-points, spin-polarised) to 17 s (720 k-points) on 4 vCPUs (AMD EPYC), summing to 57 s.", "r²SCAN relaxation (7 atoms, 384 k-points, 6 steps): 19 s on 4 vCPUs (AMD EPYC).", "r²SCAN single point with band energies (7 atoms, 384 k-points, bands at 193 k-points): 17 s on 4 vCPUs (AMD EPYC).", "Together these used 7.5 vCPU-minutes."]}}